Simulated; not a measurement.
{"formula": "Ag2CuTaTe4", "space_group": "P-42m", "property": "Seebeck coefficient against doping and temperature", "of": {"carriers": "electrons"}, "method": {"name": "Boltzmann equation at a constant relaxation time, on HSE06's bands with spin–orbit coupling, as our own script fitted them to its levels and r²SCAN's", "program": "The DFT code and BoltzTraP2 26.3.1", "known_error": "In our only tests with gaps over 1 eV in r²SCAN, on three oxides and TiCoSb, whose gaps reach 2.2 eV, it fell short of all 14 measured coefficients, typically by a third."}, "notes": ["BoltzTraP2 interpolated the bands from 177 k-points that symmetry leaves distinct, and misses further points near the edges by about 3 meV.", "Each mass is that of one parabolic band with as many electrons and the same conductivity or Seebeck coefficient.", "The values without an axis are for grains of all orientations side by side.", "While one sign of carrier conducts, the coefficient depends on how the relaxation time changes with energy, and not on its length. The second set of values has scattering in proportion to the density of states, which in doped crystals missed measurements by more, nearly always falling short, and sometimes had the wrong sign.", "Doping only moves the Fermi level in the static crystal's bands, which is crude at 10²¹ per cm³. Phonon drag and polarons are left out, and whether the crystal can be so doped or so heated isn't calculated.", "The remaining notes are on the crystal's structure and ground state.", "r²SCAN+rVV10 puts Cu's and Ag's filled d levels too high, so such a compound's gap is typically 0.6 to 1.1 eV too narrow, and can close."], "caution": "Some of these results are doubtful; see the notes after them.", "structure": {"cell": {"a": 6.309, "c": 5.967}, "sites": [["Ag", "2e", 0.5, 0, 0], ["Cu", "1b", 0.5, 0.5, 0.5], ["Ta", "1d", 0.5, 0.5, 0], ["Te", "4n", 0.2587, 0.2587, 0.2683]], "relaxed_in": "r²SCAN+rVV10", "starting_structure": "a calculated one, made by putting other elements into a structure from the Materials Project or the Crystallography Open Database and relaxing it with the learned potential PET-OMat"}, "values": {"net_doping_per_cm3": [1e+18, 1e+19, 1e+20, 1e+21], "seebeck_coefficient_microvolt_per_K": {"300 K": [-582, -385, -198, -73], "600 K": [-683, -485, -290, -115], "900 K": [-732, -534, -338, -150]}, "seebeck_coefficient_with_scattering_by_density_of_states_microvolt_per_K": {"300 K": [-530, -333, -143, -29], "600 K": [-612, -414, -219, -60], "900 K": [-664, -467, -271, -91]}, "seebeck_coefficient_by_axis_microvolt_per_K": {"a": {"300 K": [-582, -384, -197, -75], "600 K": [-683, -485, -291, -113], "900 K": [-731, -533, -336, -147]}, "c": {"300 K": [-584, -386, -199, -69], "600 K": [-682, -484, -289, -118], "900 K": [-735, -537, -340, -155]}}, "conductivity_over_relaxation_time_1e18_per_ohm_m_s": {"300 K": [0.021, 0.21, 2.1, 20], "600 K": [0.019, 0.19, 1.9, 17], "900 K": [0.016, 0.16, 1.6, 14]}, "conductivity_over_relaxation_time_by_axis_1e18_per_ohm_m_s": {"a": {"300 K": [0.018, 0.18, 1.8, 18], "600 K": [0.017, 0.17, 1.7, 15], "900 K": [0.014, 0.14, 1.4, 12]}, "c": {"300 K": [0.026, 0.26, 2.6, 23], "600 K": [0.024, 0.24, 2.3, 20], "900 K": [0.02, 0.2, 2.0, 17]}}, "undoped_seebeck_coefficient_microvolt_per_K": {"900 K": 421}, "undoped_seebeck_coefficient_with_scattering_by_density_of_states_microvolt_per_K": {"900 K": 799}, "undoped_seebeck_coefficient_by_axis_microvolt_per_K": {"a": {"900 K": 550}, "c": {"900 K": 50}}, "undoped_conductivity_over_relaxation_time_1e18_per_ohm_m_s": {"900 K": 0.00033}, "undoped_conductivity_over_relaxation_time_by_axis_1e18_per_ohm_m_s": {"a": {"900 K": 0.00036}, "c": {"900 K": 0.00025}}, "undoped_carriers_of_each_sign_per_cm3": {"900 K": 5800000000000000.0}, "fermi_level_above_the_conduction_band_bottom_eV": {"300 K": [-0.11, -0.05, 0.02, 0.16], "600 K": [-0.28, -0.16, -0.03, 0.13], "900 K": [-0.48, -0.3, -0.12, 0.1]}, "conductivity_mass_in_electron_masses": {"300 K": [1.4, 1.4, 1.3, 1.4], "600 K": [1.5, 1.5, 1.5, 1.7], "900 K": [1.7, 1.7, 1.8, 2.0]}, "seebeck_mass_in_electron_masses": {"300 K": [2.0, 2.0, 2.0, 2.5], "600 K": [2.2, 2.2, 2.2, 2.1], "900 K": [2.1, 2.1, 2.1, 2.0]}, "highest_power_factor_over_relaxation_time_1e10_W_per_m_K2_s": {"300 K": 12, "600 K": 25, "900 K": 32}, "doping_at_that_power_factor_per_cm3": {"300 K": 6e+20, "600 K": 5e+20, "900 K": 7e+20}, "seebeck_coefficient_at_that_power_factor_microvolt_per_K": {"300 K": -95, "600 K": -160, "900 K": -177}, "with_a_coefficient_of_at_least_100_microvolt_per_K": {"highest_power_factor_over_relaxation_time_1e10_W_per_m_K2_s": {"300 K": 12}, "doping_at_that_power_factor_per_cm3": {"300 K": 6e+20}, "seebeck_coefficient_at_that_power_factor_microvolt_per_K": {"300 K": -100}}, "gap_of_these_bands_eV": 1.63}, "ground_state": {"method": "r²SCAN+rVV10", "program": "dft", "energy_above_hull_meV_per_atom": 0, "magnetic_order": "none"}, "notes_on_the_results": {"notes": ["The bands are r²SCAN's, corrected by a fit to HSE06's own levels at 48 k-points. Near the edges the fit misses a point that is left out of it by about 6 meV, on average.", "The bands have a gap of 1.63 eV, against a gap of 1.22 eV in r²SCAN with spin–orbit coupling.", "Within 0.3 eV of their bottom, the conduction bands have minima at a point near k = (0.5, 0, 0.07) (2 valleys, in one spin–orbit branch), at Z (one valley, 0.12 eV higher), at a point near k = (0.18, 0.18, 0) (4 valleys, in one spin–orbit branch, 0.28 eV higher) and at a point near k = (0.5, 0.13, 0.5) (4 valleys, 0.29 eV higher). Here k is in the reciprocal axes of the conventional cell. Valleys with a barrier of under 15 meV between them count as one. Where the coupling parts the spins, a valley that is named for a point may lie beside it.", "The undoped values hang on the gap, and the coefficient above all on the assumption that electrons and holes have the same relaxation time. At 900 K they hold only for a perfect crystal, since a real one's defects can outnumber so few carriers. At 900 K the coefficient can be tens of μV/K off, since the sums count no state over 18 kT from the Fermi level. At 300 and 600 K the gap is too wide for the sums to give them.", "The highest power factor is sought among the dopings of 10¹⁷ to 10²¹ per cm³ that give the coefficient the carriers' own sign, and leave the Fermi level within 0.5 eV of the gap. At 300 K its coefficient is under 100 μV/K in size, so the carriers' own conduction of heat would leave a poor thermoelectric."]}, "run_times": {"this_property": ["r²SCAN single point, 2 runs (8 atoms): 9 s (36 k-points) and 21 s (180 k-points) on 4 vCPUs (AMD EPYC).", "r²SCAN single point with band energies, 3 runs (8 atoms, 36 k-points): from 17 s (bands at 13 k-points) to 32 s (bands at 56 k-points) on 4 vCPUs (AMD EPYC), summing to 69 s.", "r²SCAN+SOC single point with band energies, 5 runs (8 atoms, 36 k-points): from 10 s (bands at 16 k-points) to 51 s (bands at 59 k-points) on 16 vCPUs (Intel Xeon), summing to 2.8 min.", "r²SCAN+SOC single point with band energies, 2 runs (8 atoms, 36 k-points): 31 s (bands at 6 k-points) and 70 s (bands at 13 k-points) on 4 vCPUs (Intel Xeon).", "Gaussian-process model of a hybrid's correction to the bands, 4 runs: 1 to 3 s each on 4 vCPUs, summing to 9 s.", "HSE06+SOC single point with band energies, 4 runs (8 atoms, 3×3×3 k-mesh, light settings): from 90 s (bands at 9 k-points) to 4.5 min (bands at 12 k-points) on 16 vCPUs, summing to 12 min.", "BoltzTraP2, band interpolation and Boltzmann transport (8 atoms, 16 bands, 177 irreducible k-points): 4 s on 4 vCPUs (Intel Xeon).", "BoltzTraP2, band interpolation and search for valleys (8 atoms, 16 bands, 177 irreducible k-points): 3 s on 4 vCPUs (Intel Xeon).", "Together these used 4.1 vCPU-hours."]}}